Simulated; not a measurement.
{"formula": "Ba2Ag5Zn3", "space_group": "P-4m2", "property": "optical response and colour of a metal", "method": {"name": "r²SCAN", "program": "dft", "known_error": "In our tests on 21 metals, its reflectance near 633 nm missed the measured one by 4 percentage points in the median, but by 19 to 28 in copper, TiN and AuAl₂, and in an earlier test by 38 in VN."}, "notes": ["The spectrum is that of independent particles, without local fields or spin–orbit coupling. The free electrons' damping isn't calculated, but taken as 0.1 eV. The transitions between bands are smeared by 0.1 eV, and their lifetimes, which would smooth peaks and dips, are left out.", "A reflectance is a flat surface's at normal incidence, and the colour is that of its mirror reflection in daylight. They and ε are means over polarisations. The film is free-standing and has that mean ε, and the sunlight is AM1.5G. The sphere is far smaller than the wavelength, and a value for a range is a mean over photon energy.", "r²SCAN puts the filled d bands of Ag too high, so any transitions from them begin too low, in a true metal by some tenths of an eV.", "The lowest plasmon is taken as the first energy at which ε₁ rises through zero with an ε₂ under 2, or under 5 if that zero is sharp. The strongest peak of energy loss can lie far higher. Over 8 eV ε₁ often grazes zero, so the plasmon can be many eV wide, and another zero could have counted. Its energy hasn't been tested against measurement."], "values": {"unscreened_plasma_energy_of_free_electrons_eV": 4.03, "least_unscreened_plasma_energy_over_polarisations_eV": 3.4, "polarisation_of_plasmon_and_onset": "across c", "lowest_plasmon_eV": 8.13, "interband_onset_eV": null, "reflectance_percent": {"450 nm": 65, "550 nm": 73, "633 nm": 69, "650 nm": 69}, "permittivity_at_633_nm": {"ε1": -13, "ε2": 17}, "interband_ε2": {"0.5 eV": 84, "0.75 eV": 47, "1 eV": 37, "1.25 eV": 33, "1.5 eV": 26, "2 eV": 16, "3 eV": 5.1, "5 eV": 4.2}, "plasmonic_quality_−ε1/ε2_at_633_nm": 0.79, "colour_CIELAB": {"L*": 88, "a*": -3, "b*": 5, "C*": 6}, "sunlight_absorbed_by_an_opaque_piece_percent": 30, "daylight_through_a_10_nm_film_percent": 31, "width_of_hyperbolic_range_eV": 0.0, "absorption_of_a_small_sphere_in_water_um2_per_um3": {"400 to 700 nm": 25, "700 to 1350 nm": 4.5}, "mean_interband_ε2_from_800_to_2500_nm": 42}, "structure": {"cell": {"a": 4.722, "c": 10.579}, "sites": [["Ba", "2g", 0, 0.5, 0.2508], ["Ag", "1a", 0, 0, 0], ["Ag", "1b", 0.5, 0.5, 0], ["Ag", "1c", 0.5, 0.5, 0.5], ["Ag", "2g", 0, 0.5, 0.8565], ["Zn", "1d", 0, 0, 0.5], ["Zn", "2g", 0, 0.5, 0.6075]], "relaxed_in": "r²SCAN", "starting_structure": "a calculated one from the Alexandria database"}, "ground_state": {"method": "r²SCAN", "program": "dft", "energy_above_hull_meV_per_atom": 53, "magnetic_order": "none"}, "notes_on_the_results": {"notes": ["The free electrons' plasma energy is 4.03 eV (4.3 across c and 3.4 along c). The plasmon is given for light polarised across c, where the crystal conducts best. That polarisation's ε₁ first rises through zero at 4.47 eV, but with an ε₂ of 3.2 that is too damped to count as a plasmon. With such a loss a zero counts only if its width is under a fifth of its energy, and this one's width is 1.58 eV. The lowest zero that is sharp, or has little loss, is the plasmon at 8.13 eV. By axis, the lowest plasmons are: none under 8 eV (a zero at 4.47 eV is too damped) across c and 7.99 eV (a zero at 0.32 eV is too damped) along c.", "Up to 8 eV, the mean ε₂ of the transitions between bands has a local peak of 4.3 at 5.4 eV. For light polarised across c, the ε₂ of the transitions between bands is already over 1 at 0.3 eV, the lowest energy that is looked at, so no onset is given. A clear window, in which it stays under 1 just above the plasmon, is looked for only where the plasmon lies under 5 eV.", "At 633 nm, depending on the polarisation, it reflects 72% across c and 65% along c, a contrast of 7 points.", "Between 0.5 and 5 eV, a small sphere of it in water absorbs with its most prominent peak at 3.48 eV, where its cross-section for each volume is 119 μm² per μm³ and ε is −2.9 + 2.9i for the polarisation that absorbs most. The sphere's plasmon needs ε₁ near −3.5 and a small ε₂.", "From 4.74 eV to 5.41 eV, ε₁ is negative for one polarisation and positive for another, and that is the widest of several such stretches. But to count as hyperbolic it has to be larger in size than ε₂ in both, and no such range is 0.05 eV wide. Within that stretch it comes nearest at 5.15 eV, where ε is −0.85 + 4.2i across c and 0.92 + 4.5i along c."]}, "run_times": {"this_property": ["r²SCAN single point with independent-particle optics (10 atoms, 256 k-points, 128-point k-mesh for the optics, 156 bands, k·p interpolation between the k-points): 2.7 min on 4 vCPUs (Intel Xeon)."]}}